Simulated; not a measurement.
{"film": "amorphous In–Ga–Zn oxide (In:Ga:Zn = 1:2:1)", "defect": "one H in an oxygen vacancy", "method": "Plane-wave PAW DFT in VASP 6.6.1, with the potentials In_d, Ga_d_GW, Zn, O and H, at 450 eV, in a periodic amorphous cell of about 72 metal atoms, made self-consistent at the one k-point (¼, ¼, ¼). Each run begins with a rough one in PBEsol, which in a charged cell gives a BRMIX warning, as it starts from neutral atoms. Every run is a single point at a structure that r²SCAN relaxed in our DFT code, in a cell that a learned potential had quenched. A defect's structure is a minimum from a search about one site. It needn't be the lowest there, nor its charge the stable one. The cell has one defect for about 100 O, and a uniform background cancels any charge. Its O are matched to the perfect film's by the least movement, which also names any vacant site, and a distance from the defect is from the nearest of that site and its H. r²SCAN and LAK are meta-GGAs, and HSE06 is a screened hybrid. A quadrupole coupling, as NMR sees it, is C_Q = eQV_zz/h, where V_zz is the largest principal value in size of the electric field gradient at the nucleus, with the atoms at rest and no spin. η is that tensor's asymmetry, from 0 to 1, and near 1 the sign of C_Q means little. Q is 2.85783 for ²H, −25.58 for ¹⁷O, 772 for ¹¹⁵In, 107 for ⁷¹Ga and 122 for ⁶⁷Zn, in mb (Pyykkö, Mol. Phys. 116, 1328, 2018), the last good to 8%. The cores are frozen, so their polarisation is left out. The atoms described are any H, any hydroxyl's O, the nearest metal to any H on metal and, where electrons are trapped, the nearby metal or pair of metals whose spheres gain most s electrons in r²SCAN. Beside an H, those must also match the metals that hold the electrons in our DFT code. If that leaves no O or no metal, the most changed one is added, which is that within 4 Å whose 1s level the defect moves most, up or down. In, Ga and Zn count as bonded to O within 2.65, 2.35 and 2.5 Å, and to H within 2.45, 2.2 and 2.25, and H to O within 1.3.", "film's_making": "The film is modelled by 8 cubic, periodic and stoichiometric cells of 171 atoms, with no surface and no hydrogen of their own. A learned potential cooled each from a melt, at 10 K/ps from 1,900 to 700 K, at no pressure. r²SCAN relaxed the cells to zero pressure, though a cube keeps a shear stress of about 1 GPa, and aged them: it put a vacancy (neutral, and +2) or a proton at each O, or a hydride beside each metal atom, relaxed, undid that and relaxed again, and kept any form that was over 0.04 eV lower with no O–O or metal–metal bond. A wider search can still find lower ones. A sputtered or ALD film isn't made so, and its structure may differ.", "known_errors": "Against PySCF's r²SCAN with all electrons in 11 small molecules, the gradients at In, Ga and Zn were on average 10 to 12% too small with the usual potentials, and 2 to 4% with semicore ones, which free the next s and p shells. With either they were about 4% too small at O, and 3% too large at H. In four cells of amorphous InGaZnO₄, semicore potentials raised In's by 10%, Ga's by 9% and Zn's by 4%. No value here is corrected for that. In five defects' cells with the usual potentials, a cutoff of 600 eV or four k-points moved an element's in r²SCAN by under 1% on average. No larger cell was tried, and no second code has repeated a film.", "lab_check": "Against seven measured couplings of Zn, Ga and O in crystalline oxides and hydroxides, r²SCAN's median miss was 20%, which misses our bar of 15%, LAK's 20% and HSE06's 18%. r²SCAN's were 20 to 26% too small at three Ga, 43% at the one Zn, and up to 17% too large at three O. With semicore potentials, which we tried afterwards, its median miss was 18%. We found none at In or H, or in a film.", "series": "Quadrupole couplings: single H atoms in oxygen vacancies in amorphous In–Ga–Zn oxide (In:Ga:Zn = 1:2:1)", "cell": {"name": "cell 1, site 136", "atoms_with_no_defect": "In18 Ga36 Zn18 O99", "side_Å": 12.86, "film's_density_g/cm³": 5.66}, "charge": "+1", "hydrogen_is": "H on metal", "metals_about_the_vacant_site_in_the_perfect_film": "Ga3", "atoms_within_4_Å_of_the_defect_or_described_below,_by_their_numbers_in_this_cell,_xyz_in_Å": "the vacant site: 0.31 -0.22 -0.05; H 170: 0.00 0.00 0.00; Ga 45: -1.48 0.06 -0.63; Ga 43: 1.46 -1.43 -1.64; Ga 48: 2.29 0.09 1.13; Zn 61: -0.58 -0.15 2.31; O 93: 2.63 -1.23 -0.25; O 130: -2.27 -0.10 1.35; O 77: -0.13 -2.25 -1.70; O 138: 2.39 1.54 -0.29; O 148: -1.31 0.20 -2.48; O 151: 1.20 0.81 2.48; O 89: 0.16 -1.93 2.25; O 146: -2.32 1.80 -0.39; O 116: 1.65 0.11 -2.67; O 166: -2.74 -1.45 -0.66; Ga 19: 2.08 1.81 -2.11; Zn 59: -1.31 3.34 0.13; O 97: 2.94 -1.37 2.33; In 3: -1.66 -3.35 -0.76; O 133: 0.19 3.55 1.30; O 154: 0.57 2.82 -2.51; Zn 66: -1.00 1.90 -3.21; Ga 30: -3.47 1.39 1.09; O 105: -1.30 1.35 3.45; Ga 42: 1.87 -2.88 2.42; Ga 39: -3.41 -1.63 1.28", "nuclei": [{"nucleus": "²H of atom 170", "is": "an H on metal", "neighbours_(and_how_many_O_each_metal_has)": "Ga at 1.61 Å (4 O); nearest O at 2.64 and 2.81 Å", "C_Q_MHz": {"r²SCAN": 0.065, "LAK": 0.068, "HSE06": 0.066}, "η": {"r²SCAN": 0.17, "LAK": 0.18, "HSE06": 0.17}}, {"nucleus": "¹⁷O of atom 116", "is": "the most changed O within 4 Å", "neighbours_(and_how_many_O_each_metal_has)": "Ga at 1.85 Å (4 O), Ga at 1.86 Å (4 O), Ga at 1.88 Å (5 O)", "from_the_defect_Å": 2.97, "in_the_perfect_film": "Ga at 1.83 Å (4 O), Ga at 1.87 Å (5 O), Ga at 1.88 Å (5 O)", "moved_from_there_Å": 0.1, "in_the_perfect_film_in_r²SCAN": {"C_Q_MHz": 5.31, "η": 0.5}, "C_Q_MHz": {"r²SCAN": 5.59, "LAK": 5.28, "HSE06": 5.78}, "η": {"r²SCAN": 0.42, "LAK": 0.43, "HSE06": 0.43}}, {"nucleus": "⁷¹Ga of atom 45", "is": "the nearest metal to an H on metal", "neighbours": "O at 1.86, 1.94, 1.97 and 2.14 Å; H at 1.61 Å; nearest metal Ga at 2.94 Å", "from_the_defect_Å": 1.61, "in_the_perfect_film": "O at 1.86, 1.88, 1.92, 1.98 and 2.06 Å; nearest metal Ga at 2.90 Å", "moved_from_there_Å": 0.04, "in_the_perfect_film_in_r²SCAN": {"C_Q_MHz": -11.2, "η": 0.74}, "C_Q_MHz": {"r²SCAN": 14.7, "LAK": 14.8, "HSE06": -15.1}, "η": {"r²SCAN": 0.99, "LAK": 1.0, "HSE06": 0.99}}], "other_atoms_within_4_Å": {"columns": "the atom (and its neighbours), its distance from the defect in Å, C_Q in MHz in the perfect film in r²SCAN, the same here in r²SCAN, LAK and HSE06, and η here in r²SCAN", "rows": ["Ga 43 (4 O, was 5 O) 2.31 -19.0 -20.5 -20.6 -21.1 0.66", "Ga 48 (5 O) 2.33 14.8 -15.9 -16.3 -16.4 0.83", "Zn 61 (4 O) 2.39 33.7 37.7 38.5 37.8 0.21", "O 93 (Ga2Zn) 2.54 3.50 5.23 4.98 5.35 0.16", "O 130 (Ga3Zn) 2.64 2.91 3.52 3.38 3.60 0.30", "O 77 (In2Ga) 2.65 4.65 5.34 5.07 5.50 0.63", "O 138 (Ga3) 2.74 4.42 5.42 5.09 5.60 0.64", "O 148 (InGaZn) 2.81 5.76 5.69 5.36 5.90 0.10", "O 151 (InGaZn2) 2.86 -2.70 -3.63 -3.49 -3.78 0.43", "O 89 (Ga2Zn) 2.87 4.99 4.56 4.18 4.79 0.49", "O 146 (Ga2Zn) 2.96 3.01 2.45 2.31 2.54 0.59", "O 166 (InGa2Zn) 3.17 1.73 1.74 1.69 1.77 0.31", "Ga 19 (4 O) 3.39 11.1 9.8 9.7 10.2 0.61", "Zn 59 (4 O) 3.59 34.3 33.0 33.6 33.6 0.31", "O 97 (Ga3, was Ga2Zn) 3.73 3.70 3.57 -3.42 3.70 0.99", "In 3 (6 O) 3.76 207 201 199 211 0.38", "O 133 (InGaZn) 3.78 5.83 5.90 5.49 6.11 0.22", "O 154 (Ga2Zn) 3.82 4.70 4.84 4.48 5.07 0.50", "Zn 66 (4 O) 3.86 24.9 26.4 26.7 26.9 0.69", "Ga 30 (5 O) 3.89 -15.4 -14.6 -14.6 -15.2 0.91", "O 105 (InGa2Zn) 3.93 2.98 3.11 3.03 3.11 0.23", "Ga 42 (5 O) 3.95 23.3 20.2 20.3 20.8 0.70", "Ga 39 (5 O, was 6 O) 3.99 20.1 21.3 21.6 21.9 0.66"]}, "run_times": ["r²SCAN ground state, with core levels and field gradients, in VASP, 2 runs (171 atoms): 694 to 834 s each on 16 vCPUs (AMD EPYC, Intel Xeon).", "LAK ground state, with core levels and field gradients, in VASP (171 atoms): 745 s on 16 vCPUs (Intel Xeon).", "HSE06 ground state, with core levels and field gradients, in VASP (171 atoms): 2,792 s on 16 vCPUs (Intel Xeon)."]}